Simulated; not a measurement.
{"material": "amorphous SiO₂/largely crystalline HfO₂ with an oxide layer of 50% Ca and 50% Mg", "family": "dipole layers between amorphous silica and largely crystalline hafnia", "design": {"dopant": "Mg", "codopant": "Ca", "share": 50}, "added_cations_1e14_per_cm2": {"Ca": 3.63, "Mg": 3.63}, "method": "Learned potentials made this structure. NEP89 quenched the two films, and PET-MAD relaxed them, and then, with every mass set to 25 u, melted the middle of the stack at 5000 K, held it at 3200 K for 4.5 ps, cooled it to 1400 K in 9 ps and then to 100 K, and relaxed it. r²SCAN at 500 eV (PAW, Γ point, dipole correction) then relaxed it for up to 12 steps, towards 0.12 eV/Å. Atoms tagged 0 stayed where the potentials put them, and those tagged 2 moved as one body. The undoped stacks' and crystalline oxides' values were calculated beforehand in the DFT code, with the same PAW files. A threshold shift is the vacuum step of a blank, which is the same stack with a layer of HfO₂, less this stack's.", "check_against_measurements": "This method missed its check: for six elements, differences between mean shifts were 0.32 V off, where 0.25 was allowed and predicting no change gives 0.44. That supports a large change's direction, and not its size. The other quantities are unchecked. No measured shift was compared for Ca.", "limits": "There is no silicon channel, gate metal or fixed charge, and the layer was put at the interface by hand. The potentials have no explicit long-range electrostatics. PET-MAD's energies favour large dipoles more than r²SCAN's do, so it probably exaggerates differences between layers. The slab's free faces can set its gap. The melt's height is fixed by an assumed volume for each oxide, which the added thickness mostly repeats.", "note": "This is one small glass. Its step scatters from glass to glass by 0.6 to 1.2 V, depending on the layer, so only the mean of many is a prediction. A state's shares are as the DFT code divides it among the atoms, and another division would give other shares.", "zero_of_the_shifts": "The blank only adds HfO₂ to HfO₂, which should shift nothing, yet its vacuum step lies 0.26 ± 0.05 V from that of the stack with no layer, for an unknown cause. So the zero of these shifts is unsure by about that much, and those from the blank were mostly more negative than the measured ones.", "threshold_shift_of_all_cells_V": {"mean": -0.598, "standard_error": 0.076, "cells": 128, "mean_from_the_stack_with_no_layer": -0.333}, "r2SCAN": {"vacuum_step_hafnia_less_silica_eV": -0.776, "slab_gap_eV": 4.019, "highest_filled_state_shares": {"Si": 0.04, "O": 0.93, "Hf": 0.02, "Ca": 0.01, "Mg": 0.0}, "lowest_empty_state_shares": {"Si": 0.0, "O": 0.4, "Hf": 0.6, "Ca": 0.0, "Mg": 0.0}, "threshold_shift_V": -1.09, "largest_force_left_eV_per_angstrom": 0.378, "dopants": {"Ca": {"effective_coordination_number": 5.0, "oxygen_bond_angstrom": 2.358, "share_of_its_oxygens_on_Si": 0.65, "share_of_its_oxygens_on_Hf": 0.6}, "Mg": {"effective_coordination_number": 4.12, "oxygen_bond_angstrom": 1.998, "share_of_its_oxygens_on_Si": 0.57, "share_of_its_oxygens_on_Hf": 0.64}}, "Si_O_Si_bridges": 40, "oxygens_on_one_Si": 16, "O_O_bonds": 0}, "structure_from_the_learned_potentials": {"cell_angstrom": [10.5, 10.5, 28.0], "elements": "Si O O O O Si O Si O O O O O O O O Si O O O O Si Si O Si Si Si Si O O O O O O O O O Si O O O Si Si O O O Si O Si Si Si Si O O Si O O O O O O O Si Si O O Si Si O Si O O O O O O O Hf O O O O O O Hf Hf Hf Hf Hf Hf Hf O O Hf Hf Hf Hf Hf Hf Hf Hf Hf Hf O O O O O Hf O O O Hf O O Hf O O O O O O O O O O O O O Hf O O Hf O O O O O Hf O O O O O Ca O O Mg Mg Mg Ca O Ca O Mg O O Ca O O", "tags": "0000011001100101111111111000100010000001101111100111010010010100111111102211121211121211122221211111122122122111212211122212221222112222111221121111111111111111", "positions_angstrom": [[9.438, 1.567, 7.218], [3.667, 6.087, 7.378], [10.252, 8.343, 5.598], [7.912, 2.169, 7.371], [0.241, 3.894, 8.5], [2.52, 9.855, 11.179], [6.516, 3.056, 11.336], [0.986, 3.529, 7.126], [6.335, 0.138, 7.133], [6.328, 5.791, 11.619], [4.273, 1.858, 11.244], [3.45, 8.221, 8.901], [4.907, 9.695, 5.241], [0.049, 1.716, 11.36], [9.073, 8.654, 8.097], [2.19, 3.809, 14.994], [1.105, 7.091, 11.198], [4.586, 4.209, 10.1], [1.119, 5.796, 10.14], [9.602, 8.548, 15.176], [2.248, 8.235, 11.444], [4.898, 5.641, 10.803], [7.115, 5.549, 17.173], [0.997, 6.3, 12.589], [10.314, 5.037, 9.527], [6.342, 1.71, 7.488], [2.511, 9.424, 8.311], [1.383, 8.343, 5.801], [4.208, 9.782, 11.387], [2.467, 2.821, 7.249], [5.47, 8.047, 7.181], [5.261, 2.635, 6.672], [7.147, 6.594, 15.879], [9.355, 0.16, 6.438], [1.267, 4.969, 6.452], [10.402, 2.577, 6.362], [9.43, 6.233, 8.838], [3.481, 10.419, 5.653], [10.253, 1.352, 8.612], [2.048, 10.196, 9.639], [3.836, 6.011, 11.954], [2.72, 5.62, 6.131], [9.99, 1.936, 12.88], [5.209, 6.583, 9.502], [5.785, 1.99, 9.017], [6.463, 0.477, 11.803], [3.618, 3.94, 15.806], [7.583, 8.795, 5.853], [6.082, 9.27, 6.318], [5.249, 2.77, 10.328], [4.86, 0.604, 12.135], [9.197, 7.721, 9.444], [2.229, 6.995, 5.368], [8.297, 1.508, 10.215], [9.071, 9.065, 6.509], [2.196, 9.582, 5.083], [4.095, 2.423, 16.291], [1.453, 8.596, 7.407], [3.56, 4.339, 5.465], [7.913, 7.629, 10.458], [3.37, 10.364, 7.293], [10.416, 8.02, 10.496], [4.518, 7.212, 8.19], [3.714, 2.834, 6.152], [9.536, 3.87, 10.429], [8.44, 6.232, 12.919], [7.428, 1.733, 11.551], [7.43, 6.989, 11.883], [4.679, 0.684, 13.726], [9.764, 2.185, 10.026], [10.494, 3.366, 13.463], [3.457, 1.497, 5.222], [0.299, 9.779, 20.891], [3.803, 2.006, 21.099], [2.102, 8.369, 19.4], [9.884, 5.318, 15.221], [5.575, 3.376, 19.198], [7.302, 0.533, 22.48], [9.007, 2.621, 16.462], [7.298, 9.779, 20.892], [1.961, 6.686, 15.12], [1.158, 8.78, 16.851], [8.373, 5.148, 18.106], [5.55, 6.94, 22.91], [7.322, 9.813, 18.712], [3.801, 0.532, 22.478], [0.103, 3.513, 15.615], [7.793, 2.992, 17.977], [0.147, 10.176, 15.63], [2.05, 8.37, 21.375], [9.051, 3.124, 21.395], [9.049, 4.498, 22.864], [2.052, 1.683, 22.915], [5.541, 7.882, 16.801], [5.551, 8.37, 21.375], [0.561, 1.808, 18.222], [0.006, 5.218, 18.861], [3.959, 2.591, 18.433], [2.792, 8.324, 15.725], [3.745, 5.873, 18.887], [3.569, 9.649, 18.693], [7.3, 5.79, 22.49], [3.8, 5.79, 22.489], [6.951, 9.273, 16.788], [9.05, 6.939, 22.91], [5.549, 9.744, 22.842], [1.93, 5.675, 19.242], [2.048, 4.498, 22.864], [5.551, 3.122, 21.396], [10.337, 0.847, 13.987], [1.944, 9.788, 14.735], [4.626, 0.816, 18.594], [0.3, 5.789, 22.488], [4.47, 4.722, 14.682], [3.798, 4.53, 20.91], [0.301, 0.533, 22.478], [1.812, 0.248, 18.637], [6.711, 4.105, 16.518], [5.577, 8.756, 19.103], [0.299, 4.531, 20.909], [5.55, 4.498, 22.864], [7.301, 4.532, 20.909], [7.146, 1.151, 18.019], [0.301, 2.008, 21.1], [9.053, 9.742, 22.843], [2.049, 6.939, 22.908], [2.124, 2.8, 19.255], [3.8, 7.254, 21.093], [0.299, 7.253, 21.092], [9.051, 8.369, 21.375], [9.396, 2.948, 19.22], [3.62, 4.568, 17.348], [2.052, 3.122, 21.395], [9.051, 1.682, 22.917], [7.3, 7.253, 21.092], [7.302, 2.008, 21.101], [0.629, 3.971, 17.494], [3.646, 7.458, 17.652], [0.316, 8.973, 18.672], [5.553, 1.682, 22.917], [2.051, 9.745, 22.844], [4.19, 9.627, 16.719], [8.882, 8.674, 19.284], [3.796, 9.778, 20.89], [4.57, 8.036, 12.78], [6.808, 8.081, 12.902], [9.89, 0.075, 17.686], [8.053, 7.732, 14.461], [2.683, 5.536, 13.676], [0.141, 6.982, 16.004], [2.495, 1.358, 14.149], [4.66, 7.756, 14.996], [5.609, 0.69, 16.039], [8.348, 2.048, 12.836], [10.053, 5.288, 13.269], [10.402, 6.971, 18.008], [1.049, 1.629, 16.281], [6.615, 4.796, 14.244], [2.085, 0.394, 12.243], [5.899, 6.223, 18.032]]}, "structure_after_r2SCAN": {"cell_angstrom": [10.5, 10.5, 28.0], "elements": "Si O O O O Si O Si O O O O O O O O Si O O O O Si Si O Si Si Si Si O O O O O O O O O Si O O O Si Si O O O Si O Si Si Si Si O O Si O O O O O O O Si Si O O Si Si O Si O O O O O O O Hf O O O O O O Hf Hf Hf Hf Hf Hf Hf O O Hf Hf Hf Hf Hf Hf Hf Hf Hf Hf O O O O O Hf O O O Hf O O Hf O O O O O O O O O O O O O Hf O O Hf O O O O O Hf O O O O O Ca O O Mg Mg Mg Ca O Ca O Mg O O Ca O O", "tags": "0000011001100101111111111000100010000001101111100111010010010100111111102211121211121211122221211111122122122111212211122212221222112222111221121111111111111111", "positions_angstrom": [[9.438, 1.567, 7.218], [3.667, 6.087, 7.378], [10.252, 8.343, 5.598], [7.912, 2.169, 7.371], [0.241, 3.894, 8.5], [2.513, 9.85, 11.163], [6.548, 3.027, 11.359], [0.986, 3.529, 7.126], [6.335, 0.138, 7.133], [6.131, 5.983, 11.692], [4.295, 1.852, 11.219], [3.45, 8.221, 8.901], [4.907, 9.695, 5.241], [0.069, 1.599, 11.253], [9.073, 8.654, 8.097], [2.211, 3.659, 14.842], [1.074, 7.094, 11.176], [4.653, 4.184, 10.046], [1.124, 5.82, 10.089], [9.732, 8.374, 15.013], [2.192, 8.254, 11.453], [4.831, 5.633, 10.734], [7.138, 5.325, 17.042], [0.912, 6.267, 12.531], [10.314, 5.038, 9.527], [6.342, 1.71, 7.488], [2.511, 9.424, 8.311], [1.383, 8.343, 5.801], [4.205, 9.735, 11.298], [2.467, 2.821, 7.249], [5.47, 8.047, 7.181], [5.261, 2.635, 6.672], [7.201, 6.387, 15.76], [9.355, 0.16, 6.438], [1.267, 4.969, 6.452], [10.402, 2.577, 6.362], [9.43, 6.233, 8.838], [3.481, 10.419, 5.653], [10.253, 1.352, 8.612], [2.029, 10.193, 9.625], [3.656, 5.973, 11.758], [2.72, 5.62, 6.131], [10.044, 1.822, 12.771], [5.237, 6.558, 9.454], [5.8, 1.964, 9.014], [6.45, 0.421, 11.652], [3.655, 3.876, 15.604], [7.583, 8.795, 5.853], [6.082, 9.27, 6.318], [5.29, 2.752, 10.326], [4.861, 0.55, 12.048], [9.176, 7.715, 9.437], [2.229, 6.995, 5.368], [8.283, 1.532, 10.14], [9.071, 9.065, 6.509], [2.196, 9.582, 5.083], [4.167, 2.358, 16.043], [1.453, 8.596, 7.407], [3.56, 4.339, 5.465], [7.874, 7.597, 10.419], [3.37, 10.364, 7.293], [10.382, 8.026, 10.487], [4.518, 7.212, 8.19], [3.714, 2.834, 6.152], [9.557, 3.848, 10.425], [8.398, 5.929, 12.698], [7.442, 1.667, 11.497], [7.486, 6.956, 11.878], [4.765, 0.587, 13.643], [9.763, 2.181, 9.99], [10.533, 3.264, 13.289], [3.457, 1.497, 5.222], [0.474, 9.44, 20.607], [3.978, 1.667, 20.815], [2.377, 7.949, 19.096], [9.93, 5.071, 15.116], [5.858, 3.019, 18.93], [7.477, 0.194, 22.196], [9.014, 2.367, 16.262], [7.473, 9.44, 20.608], [2.04, 6.527, 14.908], [1.354, 8.652, 16.636], [8.425, 4.932, 17.946], [5.725, 6.601, 22.626], [7.62, 9.515, 18.337], [3.976, 0.193, 22.194], [0.106, 3.249, 15.442], [7.805, 2.741, 17.824], [0.269, 9.996, 15.458], [2.225, 8.032, 21.091], [9.226, 2.785, 21.111], [9.224, 4.159, 22.58], [2.226, 1.344, 22.631], [5.62, 7.678, 16.578], [5.725, 8.031, 21.091], [0.657, 1.539, 18.103], [0.057, 4.958, 18.612], [4.092, 2.602, 18.171], [2.908, 8.168, 15.404], [3.676, 5.964, 18.685], [3.693, 9.533, 18.404], [7.474, 5.451, 22.206], [3.974, 5.451, 22.205], [7.146, 9.016, 16.37], [9.224, 6.6, 22.626], [5.724, 9.405, 22.558], [1.989, 5.334, 19.046], [2.223, 4.159, 22.58], [5.726, 2.783, 21.112], [10.421, 0.808, 13.932], [2.0, 9.642, 14.471], [4.556, 0.745, 18.165], [0.475, 5.45, 22.204], [4.482, 4.635, 14.448], [3.973, 4.191, 20.626], [0.476, 0.194, 22.194], [1.857, -0.084, 18.538], [6.75, 3.894, 16.359], [5.753, 8.595, 18.699], [0.474, 4.192, 20.624], [5.725, 4.159, 22.58], [7.476, 4.193, 20.625], [7.232, 0.85, 17.804], [0.475, 1.669, 20.816], [9.228, 9.404, 22.559], [2.224, 6.6, 22.624], [2.263, 2.5, 19.004], [3.975, 6.915, 20.809], [0.474, 6.914, 20.808], [9.225, 8.03, 21.091], [9.475, 2.647, 18.988], [3.704, 4.489, 17.154], [2.227, 2.783, 21.111], [9.226, 1.343, 22.633], [7.475, 6.914, 20.808], [7.477, 1.669, 20.817], [0.686, 3.677, 17.315], [3.697, 7.272, 17.208], [0.498, 8.654, 18.442], [5.728, 1.344, 22.633], [2.226, 9.406, 22.559], [4.323, 9.447, 16.437], [9.064, 8.273, 19.021], [3.97, 9.439, 20.606], [4.757, 7.916, 12.556], [7.021, 8.096, 12.918], [9.911, -0.235, 17.562], [7.93, 7.972, 14.678], [2.669, 5.387, 13.459], [0.233, 6.753, 15.727], [2.62, 1.276, 14.16], [4.8, 7.589, 14.725], [5.674, 0.588, 15.876], [8.395, 1.866, 12.77], [10.033, 5.146, 13.165], [10.62, 6.696, 17.712], [1.163, 1.365, 16.192], [6.664, 4.744, 14.063], [2.184, 0.474, 12.18], [5.912, 6.025, 17.875]]}, "run_times": ["melt and quench of 2 cells with the learned potential PET-MAD, 64 runs (160 atoms): 2,110 to 10,808 s each on 4 vCPUs (AMD EPYC, Intel Xeon).", "r²SCAN relaxation, 128 runs (160 atoms): 82 to 822 s each on 16 vCPUs (AMD EPYC, Intel Xeon).", "HSE06 single point, 4 runs (160 atoms): 378 to 899 s each on 16 vCPUs (AMD EPYC, Intel Xeon)."]}